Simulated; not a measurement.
{"formula": "SrVO3", "space_group": "I4/mcm", "property": "magnetocrystalline anisotropy and orbital moments", "method": {"name": "r²SCAN with spin–orbit coupling, by second variation with a local stand-in for r²SCAN's exchange–correlation kernel in the spins' response", "program": "dft", "known_error": "On insulators with first-row d³ or high-spin d⁵ ions in our tests, it missed the measured anisotropy by up to 0.35 meV per magnetic atom."}, "notes": ["The finest k-mesh has 1,568 points, with 131 empty bands and a smearing of 0.1 eV.", "An element's sites are numbered as they come in the structure.", "The remaining notes are on the crystal's structure and ground state.", "r²SCAN+U can choose the wrong magnetic order, or give one to a crystal that really has none.", "A U can give moments to a compound with one d electron that really has none, as it does the metal SrVO₃, and VO₂, whose ions really pair.", "With a U, an order of the d orbitals can distort a crystal far more than it really does."], "caution": "Some of these results are doubtful; see the notes after them.", "structure": {"cell": {"a": 5.403, "c": 7.871}, "sites": [["Sr", "4a", 0, 0, 0.25], ["V", "4d", 0, 0.5, 0], ["O", "4b", 0, 0.5, 0.25], ["O", "8h", 0.2416, 0.7416, 0]], "relaxed_in": "r²SCAN+U (U = 1 eV on V)", "starting_structure": "a calculated one from the Open Quantum Materials Database"}, "values": {"anisotropy_constant_MJ_per_m3": null}, "ground_state": {"method": "r²SCAN+U", "program": "dft", "energy_above_hull_meV_per_atom": 0, "magnetic_order": "antiferromagnetic"}, "notes_on_the_results": {"notes": ["None of the figures below is given as a value, since r²SCAN loses the gap that the crystal has in its ground state.", "Spin–orbit coupling is added to the collinear state by second variation. In r²SCAN the spin moments within atomic spheres are V ±0.70, O2 ±0.04 μB. This calculation leaves out the U, so its moments and gap differ from the ground state's.", "The easiest direction comes out as c. Spins along [110] cost 0.0166 meV per magnetic atom more, and along [1 −1 0], the hardest, 0.0166. The barrier between the first two is K = 0.046 MJ/m³, to within about 0.017 from the k-points and their smearing.", "Orbital moments within atomic spheres, in second variation, with the spins along c and then along [110], and positive where parallel to the atom's spin: V −0.017 and −0.019 μB.", "In the calculated order, spins are parallel out to 3.82 Å, and opposed in all of the V–V pairs at 3.94 Å and in none at 5.40 Å. The real crystal's pattern can be another.", "The remaining notes are on the crystal's structure and ground state.", "The crystal's relaxation began in space group C2/m with 10 atoms in the primitive cell, and ended within 0.03 Å of the higher symmetry of space group I4/mcm."]}, "run_times": {"this_property": ["r²SCAN single point with force-theorem magnetic anisotropy, 2 runs (20 atoms, 196 k-points, spin-polarised): 76 s and 4.5 min (1,568-point k-mesh for the non-self-consistent bands) on 16 vCPUs (AMD EPYC).", "pymatgen, Ewald sums of magnetic dipoles: 1 s on 4 vCPUs (AMD EPYC).", "Together these used 92 vCPU-minutes."]}}